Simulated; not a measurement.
{"formula": "PdPb2", "space_group": "I4/mcm", "property": "sound speeds, the Debye temperature, and rough estimates of the thermal conductivity", "method": {"name": "Christoffel's equation for sound, starting from the crystal as relaxed in revTPSS", "program": "VASP 6.6.1", "run_in": "revTPSS", "by_quantity": ["Debye temperature, longitudinal speed of sound, transverse speed of sound: revTPSS, from the elastic constants"], "in_general": "The elastic constants, from strained cells in the ground state's own method, give the speeds and the Debye temperature. Cahill's model gives the conductivity of a glass, and Slack's formula a rough one for the crystal, with no scattering calculated and the anharmonicity guessed from Poisson's ratio. In our test on 51 measured crystals, with r²SCAN's elastic constants, Slack's was typically off by a factor of 2.6, either way. The ground state's own program gives the stresses. Our own scripts fit the elastic constants to them, and apply the published formulas."}, "structure": {"cell": {"a": 6.898, "c": 5.781}, "sites": [["Pd", "4a", 0, 0, 0.25], ["Pb", "8h", 0.1629, 0.6629, 0]], "relaxed_in": "revTPSS", "starting_structure": "a measured one from the Crystallography Open Database"}, "values": {"longitudinal_sound_speed_of_a_polycrystal_in_km/s": 3.02, "shear_sound_speed_of_a_polycrystal_in_km/s": 1.41, "Debye_mean_of_the_sound_speeds_in_km/s": 1.58, "highest_sound_speed_in_any_direction_in_km/s": 3.17, "lowest_sound_speed_in_any_direction_in_km/s": 1.22, "acoustic_impedance_of_a_polycrystal_in_MRayl": 38.0, "Debye_temperature_from_the_elastic_constants_in_K": 166, "least_lattice_thermal_conductivity_at_300_K_by_Cahill's_model_in_W/(m_K)": 0.39, "lattice_thermal_conductivity_at_300_K_by_Slack's_formula_in_W/(m_K)": null}, "notes_on_the_results": {"notes": ["Sound, from the elastic constants by VASP's revTPSS: in a polycrystal 3.02 km/s lengthwise and 1.41 in shear, from a bulk modulus of 81.4 GPa, a shear modulus of 25.0 GPa and a density of 12.58 g/cm³. Its acoustic impedance is 38.0 MRayl.", "The three waves' speeds in km/s are 3.12, 1.49 and 1.22 along a; 3.17, 1.22 and 1.22 along c. Over all directions they range from 1.22 to 3.17.", "Debye temperature: 166 K, from a mean speed of 1.58 km/s, which is over the single crystal's directions and weights the slowest waves most.", "Cahill's model gives 0.39 W/(m K) at 300 K for the conductivity that its lattice would have as a glass, which is roughly the least that it could have.", "In revTPSS it is a metal, whose electrons carry and scatter heat, so Slack's estimate is left out."]}, "run_times": {"this_calculation": ["The learned potential PET-OMat, finite-difference Hessian to precondition DFT's relaxation, 4 runs (6 atoms): 9 to 15 s each on 4 vCPUs (AMD EPYC), summing to 52 s.", "VASP, revTPSS relaxation in a fixed cell for the elastic constants, 4 runs (6 atoms, 12×12×12 k-mesh): from 11 min (4 steps) to 31 min (5 steps) on 32 vCPUs, summing to 83 min.", "Together these used 44 vCPU-hours."]}}